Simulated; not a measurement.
{"formula": "Tl3La3ZrS8", "space_group": "R-3m", "property": "Bader charges", "method": {"name": "r²SCAN+rVV10, with Bader's analysis of the density", "program": "our DFT code", "known_error": "In our tests on over 100 crystals, our DFT code's and VASP's mean charges of an element differed by 0.01 e in the median, and by about 0.3 e at most, in perchlorates, where our DFT code's match a calculation with all the electrons."}, "notes": ["A Bader charge is not an oxidation state: in a salt it's usually smaller, and in an alloy it also counts how the atoms share the space.", "Our own script averages the atoms' charges, and gives any maximum of the density on a bond between two like atoms of a non-metal or metalloid to those atoms.", "The values leave out spin–orbit coupling.", "The remaining notes are on the crystal's structure and ground state.", "The gap in r²SCAN+rVV10 is typically 20 to 30% too narrow, by our tests."], "structure": {"cell": {"a": 8.273, "c": 22.229}, "sites": [["Tl", "9d", 0.5, 0, 0.5], ["La", "9e", 0.5, 0, 0], ["Zr", "3a", 0, 0, 0], ["S", "6c", 0, 0, 0.2633], ["S", "18h", 0.1513, 0.8487, 0.0653]], "relaxed_in": "r²SCAN+rVV10", "starting_structure": "a calculated one from the Alexandria database"}, "values": {"mean_charges_e": {"Tl": 0.63, "La": 1.91, "Zr": 2.21, "S": -1.23}, "mean_basin_volumes_Å3": {"Tl": 31.5, "La": 21.4, "Zr": 12.9, "S": 31.6}}, "ground_state": {"method": "r²SCAN+rVV10", "program": "our DFT code", "energy_above_hull_meV_per_atom": 63, "magnetic_order": "none"}, "notes_on_the_results": {"notes": ["The basins leave out 3% of the cell, where the density is under 0.001 electrons per bohr³."]}, "run_times": {"this_property": ["Our DFT code, r²SCAN+rVV10 single point with Bader charges (15 atoms, 108 k-points): 33 s on 4 vCPUs (Intel Xeon)."]}}